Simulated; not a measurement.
{"material": "amorphous C₅₆Si₂₀H₁₄N₁₀ at 1.980 g/cm³", "family": "covalent amorphous films", "design": {"base": "C", "second": "N", "second_percent": 10, "third": "H", "third_percent": 14, "fourth": "Si", "fourth_percent": 20, "packing": 70}, "nominal_atomic_percent": {"C": 56.0, "H": 14.0, "N": 10.0, "Si": 20.0}, "method": "One cell of this glass, which learned potentials quenched from the melt and DFT then relaxed. One cell's values scatter about the glass's. Springs hindered gas molecules from forming while it was hot, and where there is Si they also hinder any O from bonding to C or H. The density is an input. So fast a quench leaves far more dangling bonds than a real film has, and the composition may really crystallise or unmix. VASP then calculated the cells in r²SCAN+rVV10 at one k-point, without spin. A cell counts as relaxed if no force is over 0.15 eV/Å. A learned potential proposes how the ions follow a strain or a field, and directions in which it slides are pinned. That can leave one cell's modulus a fifth too high. The moduli are Voigt's averages, an upper bound. Neighbours are counted within 0.4 Å of the sum of their covalent radii but not across four-membered rings, and their means are over the atoms other than hydrogen. The mean bond length averages each kind of bond's median, and leaves out bonds to hydrogen. The formation energy is from the elements' crystals and molecules, whose runs had their own cutoff and k-meshes, with no correction. The electrons' responses are plain r²SCAN's. The spectrum is of independent electrons on a finer mesh, with the empty bands raised by HSE06's shift. The index is at 633 nm, from ε∞ in a finite field, with that spectrum's dispersion. A defect's absorption can pull a cell's index below √ε∞.", "check_against_measurements": {"summary": "Against measurements on deposited films, at their measured densities, this method's mean error, and its root-mean-square error in a change, were: Young's modulus 15% high and 31% (9 cases, and 4 with no value); index 31% high and 76% (10 cases, and 7 with no value); dielectric constant κ 4% low and 23% (13 cases, and 1 with no value). Over amorphous materials of all sorts, they were 1% high and 2% for 50 bond lengths, and 1% high and 13% for 53 coordination numbers. The index did no better than predicting no change. No formation energy or thermal conductivity was compared.", "properties": {"Young's modulus": {"bar": "missed, with an error in a change of 31%, against a bar of 22% and 143% for predicting no change", "least_change_taken_as_resolved": "37%"}, "dielectric constant κ": {"bar": "missed, with an error in a change of 23%, against a bar of 15% and 40% for predicting no change", "least_change_taken_as_resolved": "27%"}, "mean bond length": {"bar": "missed, with an error in a change of 2.7% among films, against a bar of 2% and 22% for predicting no change", "least_change_taken_as_resolved": "4%"}, "mean coordination number": {"bar": "missed, with an error in a change of 13% (15% among films), against a bar of 10% and 69% for predicting no change", "least_change_taken_as_resolved": "17%"}}, "failed": {"refractive index": "an error in a change of 76%, against a bar of 3.5% and 18% for predicting no change"}}, "atoms_in_the_cell": {"C": 62, "H": 15, "N": 11, "Si": 22}, "density_g_per_cm3": 1.98, "youngs_modulus_gpa": 140.612, "mean_coordination": 3.379, "mean_bond_length_angstrom": 1.677, "formation_energy_ev_per_atom": 0.19, "pressure_gpa": -4.134, "bulk_modulus_gpa": 84.166, "shear_modulus_gpa": 57.554, "failures": [], "structure_from_the_learned_potential": {"cubic_cell_side_angstrom": 10.871, "positions_angstrom": {"C": [[8.387, 5.061, 0.671], [2.648, 10.027, 1.386], [4.208, 3.44, 2.307], [6.45, 1.457, 8.423], [3.989, 10.391, 1.149], [0.37, 10.716, 1.746], [7.602, 0.525, 8.849], [0.616, 6.187, 0.462], [0.765, 2.336, 0.407], [2.53, 7.766, 0.441], [3.559, 9.074, 9.28], [7.242, 6.801, 7.425], [5.534, 6.037, 5.436], [4.894, 8.661, 2.713], [9.229, 6.562, 5.847], [10.564, 5.751, 6.122], [1.095, 3.727, 0.113], [10.365, 1.881, 0.633], [0.689, 0.983, 4.857], [5.437, 0.821, 10.599], [1.972, 6.404, 0.29], [3.425, 2.882, 10.359], [3.587, 0.303, 4.147], [9.655, 9.098, 5.652], [1.855, 1.386, 0.589], [0.44, 9.722, 2.87], [5.653, 0.858, 7.238], [4.586, 2.866, 9.553], [7.819, 6.435, 6.205], [4.341, 5.778, 10.831], [0.125, 4.821, 0.343], [5.85, 6.749, 7.698], [10.359, 10.152, 8.827], [2.91, 5.358, 10.806], [4.199, 0.694, 0.378], [10.032, 7.799, 5.678], [5.497, 1.784, 9.56], [6.397, 9.858, 1.095], [10.09, 0.547, 1.156], [10.18, 0.862, 4.351], [4.729, 8.761, 8.454], [3.512, 8.039, 10.278], [4.979, 6.29, 6.684], [4.753, 5.763, 4.28], [0.321, 7.03, 5.189], [1.008, 8.36, 2.375], [5.589, 5.659, 3.172], [2.462, 4.012, 10.652], [7.01, 5.635, 3.597], [5.115, 9.634, 1.611], [0.85, 0.06, 8.4], [8.488, 9.651, 6.291], [3.47, 6.145, 6.691], [6.535, 10.81, 0.06], [3.153, 1.646, 0.137], [2.137, 8.651, 1.416], [4.489, 7.053, 10.027], [6.924, 6.004, 5.165], [9.626, 4.747, 0.455], [7.714, 10.833, 10.094], [1.616, 0.139, 1.206], [5.209, 7.48, 8.83]], "H": [[10.482, 9.095, 8.564], [4.891, 2.699, 1.868], [0.067, 5.778, 7.143], [7.574, 4.724, 0.032], [1.104, 0.779, 9.188], [4.2, 7.881, 2.394], [6.926, 2.383, 8.067], [3.21, 3.137, 1.986], [5.814, 8.137, 2.963], [4.763, 3.677, 8.851], [3.147, 5.394, 7.422], [7.897, 7.201, 8.193], [9.521, 2.528, 0.441], [2.985, 7.078, 6.993], [9.183, 0.536, 1.77]], "N": [[2.725, 3.786, 4.852], [5.55, 9.575, 5.433], [7.305, 0.929, 4.938], [9.585, 1.355, 6.918], [9.555, 6.733, 2.557], [8.675, 3.381, 5.168], [4.294, 1.384, 4.493], [8.14, 9.523, 3.465], [5.78, 3.212, 5.023], [2.597, 8.939, 4.621], [9.307, 8.733, 0.774]], "Si": [[2.637, 10.114, 8.127], [5.792, 1.512, 5.523], [9.452, 10.157, 10.589], [7.827, 8.812, 1.841], [4.234, 9.465, 4.283], [4.21, 3.128, 4.169], [1.739, 7.507, 4.124], [4.978, 10.059, 7.095], [3.013, 5.587, 4.893], [10.521, 7.544, 1.396], [1.842, 10.517, 4.112], [1.286, 2.805, 5.304], [7.197, 4.083, 4.718], [9.809, 9.981, 3.975], [10.284, 4.159, 5.045], [7.262, 10.034, 4.994], [8.925, 10.799, 7.689], [0.447, 1.217, 6.878], [9.974, 6.154, 4.067], [8.858, 1.632, 5.319], [4.749, 5.101, 1.569], [7.941, 6.381, 2.11]]}}, "structure_relaxed_by_dft": {"cubic_cell_side_angstrom": 10.871, "positions_angstrom": {"C": [[8.338, 5.238, 0.546], [2.654, 10.041, 1.466], [4.151, 3.449, 2.321], [6.484, 1.494, 8.458], [4.0, 10.4, 1.171], [0.35, 10.703, 1.77], [7.629, 0.57, 8.892], [0.599, 6.187, 0.408], [0.747, 2.331, 0.404], [2.525, 7.769, 0.443], [3.557, 9.055, 9.275], [7.253, 6.721, 7.436], [5.541, 6.075, 5.413], [4.905, 8.665, 2.728], [9.24, 6.525, 5.826], [10.583, 5.75, 6.137], [1.062, 3.711, 0.1], [10.333, 1.849, 0.618], [0.704, 0.918, 4.924], [5.455, 0.847, 10.635], [1.958, 6.399, 0.248], [3.4, 2.874, 10.356], [3.583, 0.289, 4.161], [9.592, 9.057, 5.716], [1.83, 1.376, 0.596], [0.426, 9.695, 2.878], [5.752, 0.85, 7.254], [4.577, 2.869, 9.554], [7.827, 6.401, 6.194], [4.322, 5.785, 10.86], [0.079, 4.818, 0.285], [5.857, 6.718, 7.697], [10.341, 10.121, 8.853], [2.883, 5.347, 10.756], [4.196, 0.688, 0.378], [10.02, 7.782, 5.681], [5.505, 1.81, 9.583], [6.41, 9.876, 1.117], [10.095, 0.555, 1.205], [10.176, 0.841, 4.294], [4.711, 8.723, 8.422], [3.517, 8.045, 10.286], [4.982, 6.304, 6.666], [4.762, 5.782, 4.259], [0.313, 7.001, 5.19], [1.023, 8.335, 2.402], [5.619, 5.607, 3.177], [2.435, 4.004, 10.626], [7.042, 5.648, 3.612], [5.12, 9.652, 1.631], [0.819, 0.017, 8.4], [8.439, 9.603, 6.337], [3.469, 6.171, 6.674], [6.555, 10.848, 0.104], [3.138, 1.636, 0.131], [2.144, 8.644, 1.432], [4.492, 7.048, 10.034], [6.928, 6.059, 5.132], [9.575, 4.812, 0.359], [7.73, 10.856, 10.132], [1.607, 0.131, 1.224], [5.208, 7.454, 8.823]], "H": [[10.453, 9.052, 8.607], [4.789, 2.688, 1.841], [0.074, 5.803, 7.169], [7.619, 5.229, 10.591], [1.061, 0.794, 9.145], [4.197, 7.881, 2.427], [6.956, 2.431, 8.114], [3.126, 3.192, 2.035], [5.83, 8.137, 2.983], [4.743, 3.68, 8.845], [3.139, 5.439, 7.425], [7.917, 7.057, 8.228], [9.467, 2.453, 0.361], [2.99, 7.121, 6.949], [9.152, 0.519, 1.763]], "N": [[2.741, 3.808, 4.863], [5.541, 9.589, 5.468], [7.314, 0.921, 4.866], [9.569, 1.279, 6.873], [9.567, 6.725, 2.572], [8.688, 3.37, 5.18], [4.303, 1.361, 4.506], [8.112, 9.504, 3.483], [5.794, 3.205, 5.0], [2.584, 8.93, 4.663], [9.308, 8.725, 0.785]], "Si": [[2.639, 10.155, 8.176], [5.833, 1.506, 5.542], [9.442, 10.137, 10.59], [7.817, 8.8, 1.856], [4.231, 9.441, 4.311], [4.206, 3.118, 4.172], [1.73, 7.502, 4.126], [5.003, 10.076, 7.147], [3.012, 5.596, 4.88], [10.535, 7.53, 1.399], [1.828, 10.511, 4.12], [1.338, 2.756, 5.381], [7.216, 4.074, 4.694], [9.782, 9.966, 3.973], [10.322, 4.123, 5.072], [7.232, 10.033, 4.991], [8.896, 10.792, 7.731], [0.448, 1.132, 6.836], [9.995, 6.09, 4.048], [8.873, 1.604, 5.27], [4.744, 5.1, 1.599], [7.953, 6.376, 2.072]]}}, "run_times": ["melt and quenches on learned NEPs in LAMMPS, and an anneal on PET-MAD-S 1.6, 6 runs (109 to 113 atoms): 5,075 to 5,679 s each on 4 vCPUs (AMD EPYC).", "r²SCAN+rVV10 relaxation in VASP, 5 runs (109 to 110 atoms): 399 to 2,760 s each on 16 vCPUs (AMD EPYC, Intel Xeon).", "r²SCAN response to a field in VASP, with no result, 2 runs: 77 to 293 s each on 16 vCPUs (AMD EPYC).", "r²SCAN+rVV10 elastic constants in VASP, 5 runs (109 to 110 atoms): 851 to 1,136 s each on 16 vCPUs (AMD EPYC, Intel Xeon).", "HSE06 levels in VASP, 3 runs (109 atoms): 85 to 118 s each on 16 vCPUs (AMD EPYC).", "r²SCAN optical spectrum in VASP, 3 runs (109 atoms): 399 to 747 s each on 16 vCPUs (AMD EPYC, Intel Xeon).", "r²SCAN response to a field in VASP (109 atoms): 2,422 s on 16 vCPUs (AMD EPYC).", "a step, with no result: 10,999 s on 16 vCPUs (AMD EPYC).", "r²SCAN+rVV10 force constants in VASP (109 atoms): 536 s on 16 vCPUs (Intel Xeon)."]}